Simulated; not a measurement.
{"formula": "Ba3InTc2O9", "space_group": "P6_3/mmc", "property": "relaxed structure and formation energy", "method": {"name": "r²SCAN", "program": "dft", "known_error": "On oxides and halides in our tests, it missed measured formation enthalpies by 0.07 eV per atom and volumes by 1% on average. Its competing phases and elements may have used any of our builds. Put on one zero, their energies agreed within 0.13 meV per atom in nine of ten, but about one magnetic run in fifty ended in another state."}, "notes": ["A learned potential took the relaxation's first steps, and DFT finished it. No distortion of lower symmetry was looked for, except any that an order of spins or orbitals brings, so the crystal may be unstable against one.", "The hull is built from a list of measured and predicted phases of these elements, in the same method. Most of those were relaxed by a learned potential and then loosely by DFT, which in a few left the potential's cell as it was.", "In our tests the cohesive energies of 22 transition metals missed by 0.4 eV per atom on average, and a compound carries its elements' errors in proportion.", "The density takes Tc's mass number as 98.", "The states at the Fermi level are averaged over about 0.1 eV.", "A label such as Ba1 counts that element's sites, in the structure's order.", "The formation energy is relative to bcc Ba, tetragonal In, hcp Tc and O₂ molecules.", "Technetium has no stable isotope, so this crystal is radioactive.", "Without a U, r²SCAN can turn an insulating oxide or halide with moments into a metal.", "r²SCAN can give a metal moments that are too large, or that the real one lacks, and can choose the wrong order."], "caution": "Some of these results are doubtful; see the notes after them.", "structure": {"cell": {"a": 5.867, "c": 14.202}, "sites": [["Ba", "2b", 0, 0, 0.25], ["Ba", "4f", "1/3", "2/3", 0.0933], ["In", "2a", 0, 0, 0], ["Tc", "4f", "1/3", "2/3", 0.6622], ["O", "6h", 0.509, 0.018, 0.25], ["O", "12k", 0.1728, 0.3456, 0.5867]], "relaxed_in": "r²SCAN", "before_relaxation": {"source": "a guess, made by putting other elements into another crystal's structure, and relaxing or resizing it with learned potentials", "space_group": "P6_3/mmc", "cell": {"a": 5.854, "c": 13.978}, "sites": [["Ba", "2b", 0, 0, 0.25], ["Ba", "4f", "1/3", "2/3", 0.0922], ["In", "2a", 0, 0, 0], ["Tc", "4f", "1/3", "2/3", 0.6669], ["O", "6h", 0.5032, 0.0064, 0.25], ["O", "12k", 0.1729, 0.3458, 0.5889]]}}, "values": {"formation_energy_eV_per_atom": -2.375, "energy_above_hull_meV_per_atom": 9, "cohesive_energy_eV_per_atom": 5.48, "band_gap_eV": 0.0, "states_at_fermi_level_per_eV_per_atom": 0.41, "unenhanced_sommerfeld_coefficient_mJ_per_K2_per_mol_of_atoms": 0.97, "density_g_per_cm3": 6.8, "volume_Å3_per_atom": 14.11, "magnetic_order": "antiferromagnetic", "kind_of_order_is_decided_in_this_method": true, "net_moment_μB_per_formula_unit": 0.0, "dimensions_of_bonding": 3, "is_polar": false, "nearest_neighbours_Å": {"Tc–O": 1.95, "In–O": 2.14, "Ba–O": 2.85}, "neighbours": {"Ba1": "12 O (6 at 2.91 and 6 at 2.94 Å) [BaO₁₂ anticuboctahedron]", "Ba2": "12 O (3 at 2.85, 6 at 2.94 and 3 at 3.03 Å) [BaO₁₂ cuboctahedron]", "In": "6 O at 2.14 Å [InO₆ octahedron]", "Tc": "6 O (3 at 1.95 and 3 at 2.03 Å) and 1 Tc at 2.49 Å [TcO₆ octahedron, angles 86 to 93°]", "O1": "2 Tc at 2.03 Å (76° apart) and 4 Ba (2 at 2.85 and 2 at 2.94 Å)", "O2": "1 Tc at 1.95 Å, 1 In at 2.14 Å (Tc–O–In 178°) and 4 Ba (1 at 2.91, 2 at 2.94 and 1 at 3.03 Å)"}, "shortest_distances_of_other_pairs_Å": {"Ba–Tc": 3.53, "Ba–In": 3.55}, "lowest_mixture_of_other_formulas": [{"formula": "Ba2InTcO6", "space_group": "Fm-3m", "share_of_atoms": 0.667, "formation_energy_eV_per_atom": -2.369, "structure_is_from": "Alexandria"}, {"formula": "BaTcO3", "space_group": "P6_3/mmc", "share_of_atoms": 0.333, "formation_energy_eV_per_atom": -2.416, "structure_is_from": "the Materials Project"}], "energy_above_that_mixture_meV_per_atom": 9}, "notes_on_the_results": {"notes": ["Through its 12 O, Ba1 shares faces with 6 Ba, 2 In and 6 Tc, and corners with 12 Ba. Through its 12 O, Ba2 shares faces with 7 Ba, 3 In and 4 Tc, and corners with 9 Ba and 3 Tc. Through its 6 O, In shares faces with 8 Ba, and corners with 6 Tc. Through its 6 O, Tc shares faces with 7 Ba and 1 Tc, and corners with 3 Ba and 3 In.", "Another structure of this formula, one from Alexandria in space group P-3m1, lies 9 meV per atom below the crystal. That structure has a formation energy of −2.384 eV per atom and 13.6 Å³ per atom, and is listed with 15 atoms in its primitive cell. On its own mesh of k-points, that structure's gap is zero in r²SCAN (a full calculation may find another magnetic order, and a gap that differs by about 1 eV).", "The relaxed crystal is itself among the listed phases, one built by analogy with a form of Ba₃InRu₂O₉.", "The Tc ions lie on a symmetry axis and, by a rough count from the net moment, may have their d level partly filled. Uniform strains that split it led to no clearly lower state, but no run started from a Jahn–Teller distortion that alternates from ion to ion. So r²SCAN could have missed a gap that needs such a distortion, or an order of the orbitals or charges.", "Its Fermi level lies about 0.2 eV below a gap of about 1.3 eV, with 2 holes between them for every 30 atoms."]}, "run_times": {"relaxation_and_ground_state": ["The learned potential PET-MAD, first guess at the structure, which DFT may not use (30 atoms): 19 s on 4 vCPUs (Intel Xeon).", "r²SCAN single point, 3 runs (30 atoms): from 27 s (108 k-points, light settings) to 44 s (32 k-points, spin-polarised) on 4 vCPUs (Intel Xeon), summing to 1.8 min.", "r²SCAN single point, 18 runs (spin-polarised): from 8 s (30 atoms, 50 k-points, light settings) to 50 s (30 atoms, 324 k-points) on 16 vCPUs, summing to 8.9 min.", "r²SCAN relaxation, 3 runs (spin-polarised): from 41 s (30 atoms, 147 k-points, 6 steps) to 83 s (60 atoms, 48 k-points, 9 steps) on 16 vCPUs (Intel Xeon), summing to 2.9 min.", "r²SCAN single point with band energies (30 atoms, 324 k-points, bands at 99 k-points, spin-polarised): 99 s on 16 vCPUs (Intel Xeon).", "Together these used 3.7 vCPU-hours."]}}